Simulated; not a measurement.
{"material": "amorphous La₀.₉Zn₀.₁O₁.₄₅ on Ga₂AsP", "family": "amorphous insulators on silicon, germanium and other cubic channels", "design": {"channel": "Ga2AsP", "host": "La", "guest": "Zn", "share": 0.1, "nitrogen": 0}, "what": "one cell of amorphous La₀.₉Zn₀.₁O₁.₄₅", "formula": "La34Zn4O55", "method": "Quenched from the melt with the learned potential PET-MAD, which also gave the vibrations, and relaxed with its cell in r²SCAN (our DFT code). The gap with vibrations is from one snapshot, so its difference from the gap at rest is noisy. A gap is at Γ. It passes over one filled level for every 20 anions, and up to as many empty ones that are spread over fewer than ten atoms. The optical permittivity is from r²SCAN in VASP.", "check_against_measurements": {"summary": "This method failed its check, against internal photoemission from one group on 12 channels and photoemission from seven groups on silicon. Between channels, a change in the insulator's conduction edge over the channel's valence edge was 0.68 eV off (root mean square), where 0.5 was allowed and predicting no change gives 0.70. A change of insulator was 0.69 eV off for electrons, against 0.64, and 0.87 for holes, against 0.92. Without silica, both were about twice as far off as predicting no change. Against internal photoemission, the conduction edges of insulators other than silica lay 0.5 eV too low on silicon, on average, and 0.5 eV too high on germanium. Barriers for holes were 0.7 eV too high on average, and Al₂O₃'s and HfO₂'s on silicon 0.9 to 2.3 eV too high. Nine of the alloy channels weren't compared, SiGe among them. The channel's gap, which the barrier for electrons subtracts, is unchecked, as are the density, the permittivity and the bonds.", "properties": {}}, "caveats": ["By our own rule, a cell is partly crystallised if its cations' strongest Bragg peak is over half a perfect crystal's. Glassy ones have 0.15 to 0.4 of it, and some lie between.", "The hybrid's gaps of these glasses can miss those of real films by about 2 eV either way. Silica's is 9.9 eV against a measured 8.9 (Afanas'ev and Stesmans, 2000)."], "quench_ps": 14.4, "partly_crystallised": false, "density_g_cm3": 6.083, "optical_permittivity_zz": 4.2, "gap_ev": {"r2scan": 3.632, "hse06": 4.659, "dielectric_dependent_pbe0": 5.292, "dielectric_dependent_pbe0_with_vibrations": 5.175}, "cations": {"La": {"anions_around": 6.324, "median_bond_angstrom": 2.467}, "Zn": {"anions_around": 4.0, "median_bond_angstrom": 1.941}}, "largest_force_left_ev_angstrom": 0.033, "structure_from_learned_potential": {"lattice_angstrom": [[11.667, 0.0, 0.0], [0.0, 11.667, 0.0], [0.0, 0.0, 11.667]], "sites_fractional": [["La", 0.7884, 0.2631, 0.9292], ["La", 0.8315, 0.6206, 0.5946], ["O", 0.4689, 0.2419, 0.4699], ["La", 0.314, 0.6592, 0.377], ["O", 0.6869, 0.7483, 0.4928], ["O", 0.3185, 0.6217, 0.129], ["O", 0.1843, 0.6362, 0.8075], ["La", 0.1954, 0.9956, 0.2272], ["O", 0.8201, 0.1033, 0.4557], ["La", 0.8285, 0.4068, 0.3078], ["O", 0.2124, 0.4025, 0.7957], ["O", 0.4386, 0.6172, 0.5273], ["La", 0.1529, 0.4886, 0.1476], ["Zn", 0.2339, 0.3181, 0.9396], ["O", 0.4722, 0.4049, 0.6619], ["O", 0.3059, 0.8544, 0.6575], ["O", 0.4751, 0.1897, 0.2395], ["O", 0.0127, 0.2592, 0.5372], ["O", 0.3558, 0.393, 0.0327], ["O", 0.2231, 0.094, 0.4129], ["La", 0.0164, 0.4873, 0.8378], ["O", 0.6736, 0.2847, 0.767], ["La", 0.9929, 0.7299, 0.3078], ["O", 0.0959, 0.041, 0.6628], ["La", 0.5225, 0.765, 0.6278], ["O", 0.101, 0.8282, 0.1659], ["La", 0.723, 0.989, 0.0642], ["O", 0.2475, 0.3499, 0.5505], ["O", 0.5938, 0.8351, 0.099], ["Zn", 0.8262, 0.7783, 0.7934], ["La", 0.5817, 0.7658, 0.9103], ["La", 0.3285, 0.5955, 0.9276], ["La", 0.5785, 0.0998, 0.7537], ["La", 0.3099, 0.2688, 0.3452], ["O", 0.1075, 0.8917, 0.8667], ["O", 0.0855, 0.3605, 0.0039], ["La", 0.492, 0.5044, 0.1633], ["O", 0.5609, 0.9912, 0.5348], ["O", 0.4612, 0.6263, 0.7783], ["La", 0.3041, 0.5272, 0.6608], ["La", 0.0165, 0.2218, 0.127], ["La", 0.3997, 0.8151, 0.1466], ["O", 0.9539, 0.4652, 0.6377], ["O", 0.6889, 0.6987, 0.7412], ["O", 0.0037, 0.069, 0.2614], ["La", 0.7966, 0.5541, 0.0587], ["O", 0.8091, 0.4606, 0.8846], ["O", 0.9088, 0.8637, 0.6738], ["O", 0.3353, 0.9919, 0.0717], ["O", 0.1366, 0.5884, 0.3149], ["O", 0.701, 0.3138, 0.4203], ["La", 0.7684, 0.9341, 0.5503], ["La", 0.0294, 0.0768, 0.4753], ["Zn", 0.8635, 0.0014, 0.3087], ["O", 0.7052, 0.4766, 0.6046], ["O", 0.2585, 0.1596, 0.8959], ["O", 0.497, 0.6812, 0.2708], ["O", 0.901, 0.57, 0.4085], ["O", 0.5961, 0.5703, 0.9909], ["La", 0.614, 0.1361, 0.3793], ["La", 0.6784, 0.7465, 0.2871], ["La", 0.4064, 0.1761, 0.0577], ["La", 0.3013, 0.9576, 0.8544], ["Zn", 0.395, 0.2689, 0.6161], ["O", 0.7712, 0.0705, 0.7069], ["O", 0.6884, 0.5325, 0.2362], ["O", 0.3813, 0.785, 0.9503], ["O", 0.8301, 0.3523, 0.1144], ["O", 0.3684, 0.1222, 0.6822], ["O", 0.7107, 0.9737, 0.267], ["O", 0.2224, 0.1952, 0.1733], ["O", 0.3172, 0.8662, 0.3418], ["La", 0.0029, 0.7807, 0.0024], ["La", 0.6171, 0.4813, 0.787], ["La", 0.5485, 0.4409, 0.4781], ["La", 0.1089, 0.7776, 0.6881], ["O", 0.3885, 0.4564, 0.3289], ["O", 0.0114, 0.5864, 0.0405], ["O", 0.9492, 0.2389, 0.786], ["O", 0.5217, 0.913, 0.7899], ["O", 0.8487, 0.7317, 0.1671], ["O", 0.0377, 0.3657, 0.2773], ["La", 0.828, 0.2853, 0.6208], ["La", 0.3531, 0.9909, 0.5248], ["O", 0.8117, 0.8643, 0.9313], ["La", 0.9447, 0.0273, 0.8075], ["O", 0.9274, 0.8844, 0.4176], ["La", 0.1547, 0.2292, 0.7032], ["La", 0.074, 0.4528, 0.4725], ["O", 0.6116, 0.1249, 0.9643], ["O", 0.1718, 0.6276, 0.5463], ["O", 0.8878, 0.1012, 0.0043], ["O", 0.9515, 0.6714, 0.7978]]}, "structure_after_r2scan": {"lattice_angstrom": [[11.412, 0.018, -0.021], [0.018, 11.678, 0.03], [-0.021, 0.03, 12.011]], "sites_fractional": [["La", 0.7884, 0.2619, 0.9323], ["La", 0.831, 0.628, 0.5854], ["O", 0.4635, 0.2349, 0.4684], ["La", 0.3152, 0.6633, 0.3844], ["O", 0.6846, 0.7509, 0.4907], ["O", 0.3194, 0.6141, 0.121], ["O", 0.1884, 0.6314, 0.8051], ["La", 0.1982, 0.9946, 0.2321], ["O", 0.8151, 0.0993, 0.4446], ["La", 0.83, 0.4042, 0.3055], ["O", 0.2133, 0.3975, 0.7978], ["O", 0.4399, 0.6168, 0.5313], ["La", 0.1551, 0.4864, 0.151], ["Zn", 0.233, 0.3146, 0.939], ["O", 0.4748, 0.4022, 0.6596], ["O", 0.3083, 0.8531, 0.6549], ["O", 0.482, 0.2136, 0.2363], ["O", 0.0068, 0.2655, 0.5365], ["O", 0.3572, 0.388, 0.0333], ["O", 0.223, 0.0971, 0.4108], ["La", 0.0175, 0.4896, 0.8412], ["O", 0.6746, 0.2843, 0.7715], ["La", 0.9948, 0.7317, 0.2998], ["O", 0.0865, 0.0437, 0.6558], ["La", 0.5191, 0.7653, 0.6328], ["O", 0.1111, 0.8262, 0.1633], ["La", 0.7246, 0.9854, 0.0642], ["O", 0.2448, 0.3528, 0.5537], ["O", 0.5913, 0.8307, 0.0967], ["Zn", 0.8271, 0.7748, 0.7946], ["La", 0.5833, 0.766, 0.9116], ["La", 0.3346, 0.5857, 0.9274], ["La", 0.578, 0.1008, 0.7518], ["La", 0.308, 0.2716, 0.3414], ["O", 0.1079, 0.895, 0.8631], ["O", 0.0843, 0.3596, 0.0055], ["La", 0.4913, 0.4987, 0.1678], ["O", 0.5606, 0.992, 0.5388], ["O", 0.4601, 0.6243, 0.777], ["La", 0.303, 0.5261, 0.6629], ["La", 0.0173, 0.22, 0.1275], ["La", 0.3913, 0.8064, 0.1422], ["O", 0.9586, 0.4754, 0.6432], ["O", 0.6895, 0.6951, 0.7405], ["O", 0.002, 0.068, 0.26], ["La", 0.7954, 0.5534, 0.0588], ["O", 0.8084, 0.4603, 0.8889], ["O", 0.9063, 0.844, 0.6667], ["O", 0.3382, 0.9908, 0.076], ["O", 0.1386, 0.5886, 0.3157], ["O", 0.6999, 0.3163, 0.4202], ["La", 0.7689, 0.9329, 0.5469], ["La", 0.026, 0.0856, 0.4706], ["Zn", 0.86, 0.9988, 0.3081], ["O", 0.7068, 0.478, 0.6047], ["O", 0.2651, 0.1565, 0.8996], ["O", 0.4936, 0.6797, 0.2699], ["O", 0.8985, 0.5697, 0.4066], ["O", 0.588, 0.5685, 0.99], ["La", 0.6134, 0.1394, 0.3765], ["La", 0.6762, 0.7487, 0.2838], ["La", 0.4095, 0.1764, 0.0609], ["La", 0.3053, 0.9578, 0.8618], ["Zn", 0.3925, 0.2698, 0.6099], ["O", 0.7726, 0.0687, 0.6988], ["O", 0.691, 0.5341, 0.2319], ["O", 0.3795, 0.7809, 0.9506], ["O", 0.829, 0.3503, 0.1159], ["O", 0.3656, 0.1259, 0.6811], ["O", 0.7045, 0.9724, 0.2627], ["O", 0.2247, 0.194, 0.1749], ["O", 0.3159, 0.8669, 0.3463], ["La", 0.0051, 0.7813, 0.0016], ["La", 0.6206, 0.4843, 0.7837], ["La", 0.547, 0.4409, 0.4808], ["La", 0.113, 0.7768, 0.6923], ["O", 0.3855, 0.4602, 0.3324], ["O", 0.0148, 0.5875, 0.0506], ["O", 0.951, 0.2391, 0.7855], ["O", 0.5195, 0.9149, 0.7941], ["O", 0.8472, 0.7388, 0.1619], ["O", 0.0413, 0.3617, 0.2798], ["La", 0.8283, 0.2949, 0.6276], ["La", 0.3514, 0.9956, 0.5283], ["O", 0.8051, 0.8678, 0.9245], ["La", 0.9423, 0.0262, 0.8043], ["O", 0.93, 0.8815, 0.4124], ["La", 0.1536, 0.2294, 0.7031], ["La", 0.0744, 0.4579, 0.4735], ["O", 0.6141, 0.1239, 0.9641], ["O", 0.1699, 0.6297, 0.5481], ["O", 0.8926, 0.0996, 0.9997], ["O", 0.9581, 0.6783, 0.8282]]}, "run_times": ["r²SCAN and HSE06 on the channel's crystal in our DFT code (8 atoms): 49 s on 16 vCPUs (AMD EPYC).", "melt, quench and vibrations of the glass with PET-MAD, 6 runs (93 atoms): 1,707 to 2,538 s each on 4 vCPUs (AMD EPYC).", "r²SCAN relaxation of the glass in our DFT code, 6 runs (93 atoms): 210 to 1,555 s each on 16 vCPUs (AMD EPYC, Intel Xeon).", "levels of the glass in our DFT code, once with HSE06 and twice with dielectric-dependent PBE0, 6 runs (93 atoms): 296 to 939 s each on 16 vCPUs (AMD EPYC, Intel Xeon).", "melt and quench of the insulator on the channel with PET-MAD, 10 runs (215 atoms): 622 to 1,944 s each on 16 vCPUs (AMD EPYC, Intel Xeon).", "r²SCAN relaxation of the stack in our DFT code, 10 runs (215 atoms): 263 to 791 s each on 16 vCPUs (AMD EPYC, Intel Xeon)."]}